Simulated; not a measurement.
{"formula": "C5H14AsF3O2P2", "space_group": "P-1", "property": "relaxed structure and formation energy", "method": {"name": "r²SCAN+rVV10", "program": "dft", "known_error": "On molecular and organic crystals with hydrogen in our tests, none with a Hubbard U, it put 14 formation energies 0.1 eV per atom below their measured enthalpies, and made volumes 5% too small, on average. Its competing phases and elements may have used any of our builds. Put on one zero, their energies agreed within 0.13 meV per atom in nine of ten, but about one magnetic run in fifty ended in another state."}, "notes": ["The hull is built from a list of measured and predicted phases of these elements, in the same method. Most of those were relaxed by a learned potential and then loosely by DFT, which in a few left the potential's cell as it was.", "The formation energy leaves out zero-point energy, which matters with so much hydrogen.", "The cohesive energy is relative to free atoms, and not to free molecules.", "The groups are judged by their atoms' distances, and leave out bonds to metals.", "A label such as C1 counts that element's sites, in the structure's order.", "Our list of phases has no other structure of this formula, so none was compared.", "In a crystal of molecules, the gap in r²SCAN+rVV10 was typically 35 to 45% narrower than by G₀W₀ in our tests."], "structure": {"cell": {"a": 7.495, "b": 8.097, "c": 9.576, "alpha": 76.4, "beta": 78.27, "gamma": 64.69}, "sites": [["C", "2i", 0.0432, 0.4553, 0.3198], ["C", "2i", 0.1396, 0.6871, 0.0672], ["C", "2i", 0.2588, 0.9998, 0.2065], ["C", "2i", 0.2813, 0.6372, 0.3461], ["C", "2i", 0.3889, 0.3198, 0.8601], ["H", "2i", 0.0053, 0.3854, 0.2531], ["H", "2i", 0.021, 0.813, 0.1], ["H", "2i", 0.0892, 0.4245, 0.6518], ["H", "2i", 0.078, 0.6243, 0.0108], ["H", "2i", 0.0958, 0.357, 0.4171], ["H", "2i", 0.1341, 0.0537, 0.2883], ["H", "2i", 0.1383, 0.7262, 0.3971], ["H", "2i", 0.2036, 0.9911, 0.1125], ["H", "2i", 0.2558, 0.719, -0.0074], ["H", "2i", 0.2925, 0.2441, 0.8872], ["H", "2i", 0.3042, 0.4657, 0.8209], ["H", "2i", 0.3362, 0.0932, 0.1735], ["H", "2i", 0.357, 0.525, 0.4308], ["H", "2i", 0.4528, 0.3086, 0.9564], ["As", "2i", 0.3694, 0.9006, 0.6455], ["P", "2i", 0.239, 0.5223, 0.2225], ["P", "2i", 0.4274, 0.7756, 0.283], ["O", "2i", 0.4244, 0.3606, 0.1811], ["O", "2i", 0.4783, 0.2186, 0.5942], ["F", "2i", 0.1708, 0.076, 0.5513], ["F", "2i", 0.2505, 0.748, 0.6699], ["F", "2i", 0.2458, 0.9823, 0.8109]], "relaxed_in": "r²SCAN+rVV10", "before_relaxation": {"source": "a measured one from the Crystallography Open Database", "space_group": "P-1", "cell": {"a": 7.7, "b": 8.162, "c": 9.711, "alpha": 76.45, "beta": 78.43, "gamma": 65.02}, "sites": [["C", "2i", 0.0487, 0.4548, 0.3187], ["C", "2i", 0.1413, 0.6846, 0.0706], ["C", "2i", 0.2622, 0.9944, 0.2018], ["C", "2i", 0.2817, 0.6359, 0.344], ["C", "2i", 0.3946, 0.3224, 0.8547], ["H", "2i", 0.0109, 0.3975, 0.2582], ["H", "2i", 0.0372, 0.794, 0.1022], ["H", "2i", 0.0623, 0.4365, 0.6551], ["H", "2i", 0.0902, 0.6302, 0.0169], ["H", "2i", 0.093, 0.3672, 0.4051], ["H", "2i", 0.1498, 0.0445, 0.2706], ["H", "2i", 0.1537, 0.7153, 0.3858], ["H", "2i", 0.2198, 0.9806, 0.1181], ["H", "2i", 0.2427, 0.7187, 0.0093], ["H", "2i", 0.31, 0.2552, 0.8832], ["H", "2i", 0.3185, 0.4514, 0.819], ["H", "2i", 0.3292, 0.078, 0.1724], ["H", "2i", 0.3442, 0.5402, 0.423], ["H", "2i", 0.4549, 0.3143, 0.9371], ["As", "2i", 0.3626, 0.9066, 0.6492], ["P", "2i", 0.24, 0.5212, 0.2229], ["P", "2i", 0.4228, 0.7752, 0.2826], ["O", "2i", 0.4185, 0.3622, 0.1824], ["O", "2i", 0.4928, 0.2122, 0.5955], ["F", "2i", 0.1726, 0.0824, 0.5606], ["F", "2i", 0.2446, 0.7587, 0.6766], ["F", "2i", 0.2548, 0.9834, 0.8122]]}}, "values": {"formation_energy_eV_per_atom": -0.745, "energy_above_hull_meV_per_atom": 34, "cohesive_energy_eV_per_atom": 4.07, "band_gap_eV": 5.63, "gap_is_direct": false, "least_direct_gap_eV": 5.66, "density_g_per_cm3": 1.96, "volume_Å3_per_atom": 9.39, "magnetic_order": "none", "covalent_groups_of_non_metals_per_formula_unit": {"C5H14O2P2": 1, "AsF3": 1}, "dimensions_of_bonding": 0, "is_polar": false, "nearest_neighbours_Å": {"C–H": 1.09, "P–O": 1.51, "As–F": 1.76}, "neighbours": {"C1, C2, C3 and C5": "3 H at 1.09 Å and 1 P at 1.79 Å", "C4": "2 H at 1.10 Å (108° apart) and 2 P at 1.81 Å (P–C–P 120°)", "H1, H2, H3, H4, H5, H6, H7, H8, H9, H10, H11, H12, H13 and H14": "1 C at 1.09 to 1.10 Å", "As": "3 F (1 at 1.76 and 2 at 1.78 Å) [AsF₃ trigonal pyramid]", "P1 and P2": "1 O at 1.51 Å and 3 C at 1.79 to 1.81 Å", "O1 and O2": "1 P at 1.51 Å", "F1, F2 and F3": "1 As at 1.76 to 1.78 Å"}, "lowest_mixture_of_other_formulas": [{"formula": "CH4", "space_group": "I-43m", "share_of_atoms": 0.463, "formation_energy_eV_per_atom": -0.258, "structure_is_from": "the Materials Project"}, {"formula": "C4H12P2O3", "space_group": "C2/c", "share_of_atoms": 0.259, "formation_energy_eV_per_atom": -0.635, "structure_is_from": "OQMD"}, {"formula": "POF3", "space_group": "P-3m1", "share_of_atoms": 0.185, "formation_energy_eV_per_atom": -2.673, "structure_is_from": "Alexandria"}, {"formula": "C", "share_of_atoms": 0.043}, {"formula": "As", "share_of_atoms": 0.037}, {"formula": "P", "share_of_atoms": 0.012}], "energy_above_that_mixture_meV_per_atom": 34}, "measured": ["Measured at 120 K: a = 7.700 Å, b = 8.162 Å, c = 9.711 Å, α = 76.45°, β = 78.43° and γ = 65.02° (Levason et al., Dalton Transactions, 2011; COD 7015817). The relaxed volume is 5.1% smaller. In the measured cell, the relaxed fractional coordinates put every atom but H within 0.12 Å of its measured place, and every H within 0.20 Å. A measured place of H is often rough, above all where it was found with X-rays, which hardly see H and put it too near the atom that it is bonded to.", "Measured: volume 9.89 Å³/atom (120 K, diffraction)."], "notes_on_the_results": {"notes": ["DFT reaches this structure both by itself and after a learned potential has taken the relaxation's first steps. No distortion of lower symmetry was looked for, except any that an order of spins or orbitals brings, so the crystal may be unstable against one.", "Its volume ends 5% smaller than in the measured structure from which it began. The calculation leaves out thermal and zero-point expansion.", "Through its 3 F, As shares no corner. Through its 3 C and 1 O, each P shares a corner with 1 P (P–C–P 120°).", "The strongest bonds, judged by their lengths, form separate C₅H₁₄P₂O₂ and AsF₃ groups, and the shortest contact between those is H–F at 2.15 Å. Between atoms other than H it is As–O at 2.49 Å.", "The formation energy is relative to graphite, H₂ molecules, grey As, black P (measured enthalpies usually start from red P or else from white P, which lies higher), O₂ molecules and F₂ molecules.", "The relaxed crystal is itself among the listed phases, and the Materials Project or the COD lists a sample in its space group.", "No moments survive from a start with parallel spins.", "The band gap is indirect, from the zone-boundary point k = (0.5, 0, 0.5) to a point near k = (0.05, 0.21, 0.35). The least direct gap lies at a point near k = (−0.01, 0.21, 0.39). Here k is in the reciprocal axes of the conventional cell."]}, "run_times": {"relaxation_and_ground_state": ["The learned potential PET-MAD, first guess at the structure, which DFT may not use (54 atoms): 26 s on 4 vCPUs (Intel Xeon).", "r²SCAN+rVV10 single point, 2 runs (54 atoms, 18 k-points, spin-polarised): 13 to 14 s each on 16 vCPUs (AMD EPYC).", "r²SCAN+rVV10 relaxation, 4 runs (54 atoms): from 18 s (12 k-points, 9 steps) to 36 s (18 k-points, 13 steps) on 16 vCPUs (AMD EPYC), summing to 96 s.", "r²SCAN+rVV10 single point with band energies, 3 runs (54 atoms, 3×3×3 k-mesh): from 24 s (bands at 108 k-points) to 28 s (bands at 96 k-points) on 16 vCPUs (AMD EPYC), summing to 76 s.", "Together these used 55 vCPU-minutes."]}}